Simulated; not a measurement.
{"formula": "CsCdAuS2", "space_group": "Cmme", "property": "quasiparticle band gap", "method": {"name": "G₀W₀ from r²SCAN, without phonons or spin–orbit coupling, but for the values that name the coupling", "program": "dft", "known_error": "In our tests on 16 compounds of silver, whose filled d levels lie near the valence top, G₀W₀ from r²SCAN was 0.2 eV narrower than the measured gap on average."}, "notes": ["For the gap with spin–orbit coupling, each band edge is moved as the coupling moves it in r²SCAN.", "Excitons absorb light below this gap: by some tens of meV in a covalent semiconductor, by up to several tenths of an eV in an oxide, and by 1 to 4 eV where molecular ions or separate groups, such as NO₂⁻ or VO₄³⁻, hold them.", "The DFT code gives the quasiparticle levels, and our own scripts extrapolate them in plane waves and k-points and interpolate them onto a denser mesh of k-points.", "Coordinates of k are in the reciprocal axes of the conventional cell."], "values": {"band_gap_eV": 3.65, "gap_type": "indirect", "valence_top_at": "zone-boundary point k = (0, 0, 0.5)", "conduction_bottom_at": "near k = (0, 0, 0.11)", "least_direct_gap_eV": 3.91, "least_direct_gap_at": "zone-boundary point k = (0, 1, 0)", "numerical_error_eV": 0.08, "quasiparticle_weight_at_valence_top": 0.78, "quasiparticle_weight_at_conduction_bottom": 0.82, "gap_between_the_same_states_in_r²SCAN_eV": 2.58, "gap_between_the_same_states_with_bare_exchange_eV": 9.1, "band_gap_with_spin_orbit_eV": 3.53, "least_direct_gap_with_spin_orbit_eV": 3.67}, "measured": ["Measured on CsCdAuS2 (phase not stated): band gap 3.0 eV.", "Measured on Cs2Au2Cd2S4 (orthorhombic): band gap 3.06 eV."], "structure": {"cell": {"a": 6.532, "b": 13.949, "c": 6.056}, "sites": [["Cs", "4g", 0, 0.25, 0.2713], ["Cd", "4a", 0.25, 0, 0], ["Au", "4d", 0, 0, 0.5], ["S", "8m", 0, 0.1103, 0.7869]], "relaxed_in": "r²SCAN+rVV10", "starting_structure": "a measured one from the Crystallography Open Database"}, "ground_state": {"method": "r²SCAN+rVV10", "program": "dft", "energy_above_hull_meV_per_atom": 0, "band_gap_eV": 2.53, "band_gap_with_spin_orbit_eV": 2.39, "magnetic_order": "none"}, "notes_on_the_results": {"notes": ["G₀W₀ starts from r²SCAN without rVV10, whose gap on this structure is 2.58 eV.", "On 27 k-points, with the screening and the empty bands cut off at 100 eV, G₀W₀'s gap is an unconverged 3.29 eV. Extrapolating the mesh, from 15 and 27 points, changes that by +0.01 eV. Extrapolating the basis, by runs with harder PAW files and cutoffs of up to 260 eV on a coarser mesh, and by a remainder that is fitted to higher cutoffs in small cells, changes it by +0.35 eV. An edge lies between the mesh's points, where the correction is interpolated. The numerical error is about ±0.08 eV, mostly from the basis."]}, "run_times": {"this_property": ["G₀W₀@r²SCAN quasiparticle energies with their ground state, 3 runs (10 atoms): from 27 s (6 k-points, 686 bands, 100 eV screening cutoff) to 72 s (6 k-points, 734 bands, 105 eV screening cutoff) on 4 vCPUs (Intel Xeon), summing to 2.4 min.", "G₀W₀@r²SCAN quasiparticle energies with their ground state, 2 runs (10 atoms): 11 s (3×3×3 k-mesh, 686 bands, 100 eV screening cutoff) and 26 s (6 k-points, 1,388 bands, 165 eV screening cutoff) on 16 vCPUs (AMD EPYC).", "G₀W₀@r²SCAN quasiparticle energies with their ground state (10 atoms, 6 k-points, 2,686 bands, 260 eV screening cutoff): 43 s on 60 vCPUs (AMD EPYC).", "r²SCAN+rVV10 single point with band energies, 2 runs (10 atoms, 36 k-points): 7 s (bands at 2 k-points) and 13 s (bands at 10 k-points) on 4 vCPUs (Intel Xeon).", "r²SCAN single point, 2 runs (10 atoms): 12 s (36 k-points) and 30 s (144 k-points) on 4 vCPUs (Intel Xeon).", "r²SCAN single point with band energies, 4 runs (10 atoms, 36 k-points): from 7 s (bands at 1 k-point) to 35 s (bands at 64 k-points) on 4 vCPUs (Intel Xeon), summing to 73 s.", "r²SCAN+SOC single point with band energies (10 atoms, 36 k-points, with a search for the band edges over many further k-points): 11 s on 16 vCPUs (AMD EPYC).", "Together these used 74 vCPU-minutes."]}}